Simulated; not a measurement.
{"film": "amorphous In–Ga–Zn oxide (In:Ga:Zn = 2:1:2)", "defect": "two H in an oxygen vacancy", "method": "Plane-wave PAW DFT in VASP 6.6.1, with the potentials In_d, Ga_d_GW, Zn, O and H, at 450 eV, in a periodic amorphous cell of about 72 metal atoms, made self-consistent at the one k-point (¼, ¼, ¼). Each run begins with a rough one in PBEsol, which in a charged cell gives a BRMIX warning, as it starts from neutral atoms. Every run is a single point at a structure that r²SCAN relaxed in our DFT code, in a cell that a learned potential had quenched. A defect's structure is a minimum from a search about one site. It needn't be the lowest there, nor its charge the stable one. The cell has one defect for about 100 O, and a uniform background cancels any charge. Its O are matched to the perfect film's by the least movement, which also names any vacant site, and a distance from the defect is from the nearest of that site and its H. r²SCAN and LAK are meta-GGAs, and HSE06 is a screened hybrid. A shift is a core electron's binding energy, as XPS sees it, less its element's mean in the perfect cell. An initial-state shift has no hole, and is that of the depth of r²SCAN's 1s level, for the metals too. A shift with the hole comes from the cost in total energy of taking an electron from one atom's O 1s, In 3d, Ga 2p or Zn 2p shell and out of the cell, while the valence electrons relax, without spin, and the atoms and the other core electrons are held. That cost less the 1s level's depth is set against its mean over eight O, or two atoms of that metal, drawn at random from the perfect cell, and the difference is added to the initial-state shift. A defect's cell is aligned with the perfect one on the levels of the half of the atoms that lie furthest from the defect. The atoms described are any hydroxyl's O, the nearest metal to any H on metal and, where electrons are trapped, the nearby metal or pair of metals whose spheres gain most s electrons in r²SCAN. Beside an H, those must also match the metals that hold the electrons in our DFT code. If that leaves no O or no metal, the most changed one is added, which is that within 4 Å whose 1s level the defect moves most, up or down. In, Ga and Zn count as bonded to O within 2.65, 2.35 and 2.5 Å, and to H within 2.45, 2.2 and 2.25, and H to O within 1.3.", "film's_making": "The film is modelled by 7 cubic, periodic and stoichiometric cells of 161 atoms, with no surface and no hydrogen of their own. A learned potential cooled each from a melt, at 10 K/ps from 1,900 to 700 K, at no pressure. 1 more of this film's cells was dropped for beginning to crystallise. r²SCAN relaxed the cells to zero pressure, though a cube keeps a shear stress of about 1 GPa, and aged them: it put a vacancy (neutral, and +2) or a proton at each O, or a hydride beside each metal atom, relaxed, undid that and relaxed again, and kept any form that was over 0.04 eV lower with no O–O or metal–metal bond. A wider search can still find lower ones. A sputtered or ALD film isn't made so, and its structure may differ.", "known_errors": "An initial-state shift can have the wrong sign beside a defect: in our first 450 or so defects, r²SCAN's hole added 0.4 to 1.0 eV at a hydroxyl, and took 0.3 to 1.0 eV from a metal with trapped electrons, 0.2 ± 0.1 from a hydride's metal and 0.1 ± 0.2 from an O beside a vacancy. Beside a charged defect that was alone, with no free carriers, the shifts would be roughly 0.2 eV higher for each positive charge and lower for each negative one, which can be 100% of them, and that isn't added. The few drawn atoms leave the zero of the shifts with a hole unsure by about 0.04 eV, or 8% of a shift of 0.5 eV. In five defects' cells, a cutoff of 600 eV or four k-points moved r²SCAN's shifts by at most 0.01 eV, or 2% of their mean size. Between gases, such shifts were within about 5% of those of PySCF with all electrons, though each metal had only two or three gases. No larger cell was tried, and no second code has repeated a film.", "lab_check": "Against hydroxyls' measured O 1s shifts in eight crystalline hydroxides and oxyhydroxides, r²SCAN's were 14% (0.16 eV) off on average, mostly too small, which passes our bar of 25%. LAK's and HSE06's were 12% off. In amorphous InGaZnO₄, ZnGa₂O₄ and ZnAl₂O₄, seven separations of O 1s from a metal's line, less the same in that metal's own oxide, were 92% (0.23 eV) off in r²SCAN, which misses that bar, though the sources themselves scatter by 0.1 to 0.3 eV. The shifts of metal–metal bonds in GaSe and InSe had the right sign and were 33% too small, but are too few for a test. No shift at a vacancy or a hydride was checked.", "series": "XPS shifts: pairs of H in oxygen vacancies in amorphous In–Ga–Zn oxide (In:Ga:Zn = 2:1:2)", "cell": {"name": "cell 2, site 93", "atoms_with_no_defect": "In28 Ga14 Zn28 O91", "side_Å": 12.71, "film's_density_g/cm³": 6.03}, "charge": "+2", "hydrogen_is": "one H on metal and a hydroxyl", "metals_about_the_vacant_site_in_the_perfect_film": "In2GaZn", "atoms_within_4_Å_of_the_defect_or_described_below,_by_their_numbers_in_this_cell,_xyz_in_Å": "the vacant site: -0.25 -0.10 -0.23; H 160: 0.00 0.00 0.00; H 161: 0.99 2.51 0.54; O 83: 0.11 2.98 0.73; O 139: 2.35 1.98 -0.05; Zn 44: 1.60 0.10 -0.18; In 24: -1.47 -0.66 1.46; O 128: -2.07 -1.43 -0.43; Ga 36: 1.84 2.87 -1.58; Ga 28: -0.74 -2.09 -1.42; Ga 32: 0.52 4.86 0.66; Zn 61: 0.18 2.72 2.83; In 6: -1.47 2.15 -0.68; O 90: 2.12 2.68 3.00; O 113: 0.54 -1.38 -2.50; O 155: 1.74 4.66 -1.04; O 93: 0.24 2.15 -2.14; O 109: -2.74 0.96 0.74; O 149: -0.51 0.78 2.72; O 118: 2.38 -0.25 1.63; In 23: 3.50 1.63 1.84; Zn 59: 0.54 0.39 -3.24; O 122: -0.02 -3.31 -0.23; O 97: 2.08 5.41 1.55; O 132: -2.62 1.15 -2.12; O 102: 2.90 -0.12 -1.64; O 73: -0.35 4.78 2.67; O 98: -0.25 -2.04 2.73; Ga 40: 2.82 4.34 2.87; In 13: -3.67 -0.20 -0.95; O 72: 4.30 3.71 1.55; O 80: -2.23 4.03 -0.64; In 3: 0.95 -0.53 3.61; In 16: 3.75 5.10 -0.03", "atoms": [{"line": "O 1s of atom 83", "is": "a hydroxyl's O", "neighbours_(and_how_many_O_each_metal_has)": "Ga at 1.93 Å (5 O), Zn at 2.12 Å (5 O), In at 2.27 Å (5 O); H at 1.017 Å", "from_the_defect_Å": 1.02, "in_the_perfect_film": "Ga at 1.85 Å (5 O), Zn at 2.00 Å (5 O), In at 2.18 Å (6 O)", "moved_from_there_Å": 0.15, "initial-state_shift_in_r²SCAN_eV": 1.22, "of_which_the_change_from_the_perfect_film_eV": 1.55, "shift_with_the_hole_eV": {"r²SCAN": 1.74, "LAK": 1.87, "HSE06": 1.77}}, {"line": "Zn 2p of atom 44", "is": "the nearest metal to an H on metal", "neighbours": "O at 1.97, 2.01 and 2.03 Å; H at 1.61 Å; nearest metal Ga at 3.05 Å", "from_the_defect_Å": 1.61, "in_the_perfect_film": "O at 1.88, 1.99, 2.00 and 2.12 Å; nearest metal Ga at 2.82 Å", "moved_from_there_Å": 0.07, "initial-state_shift_in_r²SCAN_eV": 0.84, "of_which_the_change_from_the_perfect_film_eV": 0.44, "shift_with_the_hole_eV": {"r²SCAN": 0.48, "LAK": 0.46, "HSE06": 0.47}}], "other_atoms_within_4_Å": {"columns": "the atom (and its neighbours), its distance from the defect in Å, its initial-state shift in r²SCAN, and the change in that from the perfect film, in eV", "rows": ["O 139 (InGaZn, was InGa2Zn) 1.58 -0.01 -0.20", "In 24 (5 O and 1 H, was 6 O) 2.15 0.58 0.40", "O 128 (In2Ga, was In2GaZn) 2.26 0.11 0.43", "Ga 36 (4 O) 2.31 0.00 0.02", "Ga 28 (4 O, was 5 O) 2.37 0.02 0.17", "Ga 32 (5 O) 2.40 0.32 0.37", "Zn 61 (5 O) 2.44 0.06 0.17", "In 6 (5 O, was 6 O) 2.60 0.28 0.55", "O 90 (InGaZn) 2.71 -0.15 0.00", "O 113 (InGaZn) 2.72 0.13 0.47", "O 155 (InGa3) 2.77 0.42 0.03", "O 93 (InGaZn2) 2.80 0.50 0.25", "O 109 (In3Ga) 2.87 0.45 0.32", "O 149 (In3Zn) 2.88 0.24 0.09", "O 118 (In2GaZn) 2.90 0.40 -0.10", "In 23 (6 O) 2.96 -0.46 -0.06", "Zn 59 (4 O) 3.15 0.23 0.33", "O 122 (In2Ga) 3.22 -0.36 0.10", "O 97 (InGa2) 3.26 0.24 0.09", "O 132 (In3) 3.28 -0.14 0.23", "O 102 (InGaZn) 3.34 0.47 0.44", "O 73 (InGaZn2) 3.39 0.23 0.17", "O 98 (In4) 3.41 0.69 0.02", "Ga 40 (5 O) 3.49 0.19 -0.01", "In 13 (5 O) 3.50 0.16 0.17", "O 72 (In3Ga) 3.66 0.18 0.00", "O 80 (In2Zn) 3.75 -0.61 0.29", "In 3 (6 O) 3.77 0.47 -0.04", "In 16 (6 O) 3.83 0.08 -0.01"]}, "initial-state_shifts_in_r²SCAN_of_the_cell's_89_O_other_than_a_hydroxyl's": {"mean_change_from_the_perfect_film_of_the_17_within_4_Å_eV": 0.16, "greatest_eV": {"here": 0.89, "at_the_same_sites_in_the_perfect_film": 0.9}, "number_over_+0.8_eV": {"here": 1, "at_the_same_sites_in_the_perfect_film": 1}}, "rough_addition_to_the_shifts_beside_the_defect_if_it_were_alone,_with_no_background_or_free_carriers,_as_a_point_charge_in_the_film's_calculated_static_permittivity_eV": 0.41, "mean_seconds_for_one_hole_on_16_vCPUs,_with_the_last_two_starting_from_r²SCAN's_orbitals": {"the start in PBEsol": 212, "r²SCAN": 373, "LAK": 468, "HSE06": 2304}, "run_times": ["r²SCAN ground state, with core levels and field gradients, in VASP, 2 runs (161 to 162 atoms): 639 to 644 s each on 16 vCPUs (AMD EPYC).", "single points with a core hole in r²SCAN, then LAK, then HSE06, in VASP, 2 runs (162 atoms): 2,950 to 3,767 s each on 16 vCPUs (AMD EPYC, Intel Xeon).", "LAK ground state, with core levels and field gradients, in VASP (162 atoms): 801 s on 16 vCPUs (AMD EPYC).", "HSE06 ground state, with core levels and field gradients, in VASP (162 atoms): 3,015 s on 16 vCPUs (Intel Xeon)."]}